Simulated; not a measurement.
{"material": "amorphous Si₇₉Sc₂₁ oxide", "family": "silicate, aluminate and oxynitride glasses", "design": {"Al": 0, "Mg": 0, "Sr": 0, "La": 0, "Y": 0, "Sc": 21, "Ta": 0, "Ti": 0, "nitrogen": 0}, "nominal_atomic_percent": {"Si": 27.29, "Sc": 7.25, "O": 65.46}, "method": "A learned potential (a NEP fitted to r²SCAN) cooled 16 melts of about 400 atoms from 4032 K at 7 K/ps in LAMMPS. Anions were kept from pairing in the melts, and any percentage of N in the name is of the anions. The densities and neighbours are the potential's, at 300 K, over the 16 that stayed amorphous. The mean coordination counts the anions around a cation, which lie within 2.75 Å of Sc and 2.1 Å of Si. The neighbours are counted in the same way. The rest are means over small cells, which the potential quenched faster. r²SCAN in the DFT code relaxed the atoms without spin, in a cell whose volume the potential had set, and HSE06 was run on the result. A gap lies between a cell's highest filled and lowest empty levels at Γ, so tail and defect states count. The formation energy is from the elements' crystals and O₂ and N₂ molecules, with no correction. The quench is many orders of magnitude faster than any real melt's, and the glass has no hydrogen or pores, so a deposited film may be denser or lighter. This composition may crystallise or unmix when it is really melted.", "check_against_measurements": {"summary": "This method's density was compared with 56 measurements on bulk silicate, aluminate and oxynitride glasses, of which 23 were new after the potential's last refit. It was 4% low on average and 11% low at worst, in the only glass with Ta, and a change between two glasses was off by 3.7% (root mean square). Only one glass had Ti, and every one with nitrogen also had Mg, Sr, Sc, Y or La. The number density is the same quantity over the known mean mass, so it has the same errors. No deposited film was compared, and nor was any gap, formation energy or coordination number.", "properties": {"density": {"bar": "met", "least_change_taken_as_resolved": "8%"}, "number density": {"bar": "met", "least_change_taken_as_resolved": "8%"}}}, "density_g_per_cm3": {"mean": 2.425, "standard_error": 0.009}, "atoms_per_nm3": {"mean": 68.252, "standard_error": 0.25}, "mean_coordination": {"mean": 4.247, "standard_error": 0.006}, "formation_energy_ev_per_atom": {"mean": -3.045, "standard_error": 0.006}, "r2scan_gap_ev": {"mean": 4.314, "standard_error": 0.101}, "hse06_gap_ev": {"mean": 5.675, "standard_error": 0.109}, "each_glass_density_g_per_cm3": [2.412, 2.381, 2.45, 2.39, 2.365, 2.399, 2.422, 2.397, 2.466, 2.442, 2.472, 2.479, 2.479, 2.437, 2.415, 2.392], "neighbours": {"Sc": {"O": {"number": 5.177, "distance_angstrom": 2.129}}, "Si": {"O": {"number": 4.001, "distance_angstrom": 1.627}}}, "small_cells": {"asked": 6, "relaxed": 6, "with_hse06": 6, "whose_relaxation_ended_early": 0, "with_crystalline_order": 0}, "run_times": ["a learned potential's quench at 7 K/ps in LAMMPS, 4 melts to a run, 4 runs (400 to 402 atoms): 5,118 to 5,184 s each on 4 vCPUs (AMD EPYC).", "a learned potential's quench of 6 small cells in LAMMPS (81 atoms): 230 s on 4 vCPUs (AMD EPYC).", "r²SCAN relaxation, 6 runs (81 atoms): 18 to 52 s each on 16 vCPUs (AMD EPYC).", "r²SCAN single point, 6 runs (81 atoms): 7 to 10 s each on 16 vCPUs (AMD EPYC, Intel Xeon).", "HSE06 single point, 6 runs (81 atoms): 16 to 27 s each on 16 vCPUs (AMD EPYC, Intel Xeon)."]}